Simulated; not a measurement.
{"formula": "Ca2Ni3RuAs4", "space_group": "P-4m2", "property": "magnetic ground state among collinear orders", "method": {"name": "r²SCAN", "program": "dft", "known_error": "On metals of V to Ni other than oxides and halides in our tests, it told rightly whether a magnet has a net moment or is an antiferromagnet in 82 of 96, made strong magnets' net moments 14% too large on average, and gave moments to 13 of 22 that have no magnetic order. Its competing phases and elements may have used any of our builds. Put on one zero, their energies agreed within 0.13 meV per atom in nine of ten, but about one magnetic run in fifty ended in another state."}, "notes": ["The moments are spins alone, and a site's is that within a sphere whose radius is about 0.4 of its atom's shortest bond.", "A label such as Ni1 counts that element's sites, in the structure's order.", "The polarisation is averaged over about 0.1 eV.", "Moments that are too large can reverse the polarisation's sign, as they do in iron.", "In our tests r²SCAN made most magnetic metals' net moments too large, a few by over half. A weak moment can be several times too large, and even a large one may not be real."], "caution": "Some of these results are doubtful; see the notes after them.", "values": {"magnetic_order": "ferromagnetic", "kind_of_order_is_decided_in_this_method": false, "net_moment_μB_per_formula_unit": 0.67, "magnetisation_T": 0.047, "site_moments_μB": {"Ni1": 0.34, "Ru": 0.27}, "spin_polarisation_at_fermi_level_percent": 5, "list_of_orders": [{"order": "parallel spins", "energy_meV_per_magnetic_atom": 0}, {"order": "spins opposed in none of the Ni1–Ni1 pairs at 4.13 Å and all at 9.68 Å", "energy_meV_per_magnetic_atom": 1.7}, {"order": "spins opposed in all of the Ni1–Ni1 pairs at 4.13 Å and all at 9.68 Å (no moment on Ru)", "energy_meV_per_magnetic_atom": 6.9}, {"order": "spins opposed in all of the Ni1–Ni1 pairs at 4.13 Å and none at 9.68 Å (no moment on Ru)", "energy_meV_per_magnetic_atom": 7.0}]}, "structure": {"cell": {"a": 4.127, "c": 9.684}, "sites": [["Ca", "2g", 0, 0.5, 0.2582], ["Ni", "1a", 0, 0, 0], ["Ni", "2g", 0, 0.5, 0.6204], ["Ru", "1b", 0.5, 0.5, 0], ["As", "1c", 0.5, 0.5, 0.5], ["As", "1d", 0, 0, 0.5], ["As", "2g", 0, 0.5, 0.8627]], "relaxed_in": "r²SCAN", "starting_structure": "a calculated one from the Alexandria database"}, "ground_state": {"method": "r²SCAN", "program": "dft", "energy_above_hull_meV_per_atom": 35}, "notes_on_the_results": {"notes": ["By their coarse meshes of k-points, the list's energies can be several meV off.", "The magnetic order is undecided, since the lowest states are too close to rank with confidence. One of them has opposed spins and no net moment, and the values are for another. DFT often gives a metal weak moments that the real one lacks, so this one's may not be real.", "No state is clearly lower than this one, of those found from ten collinear starts. The list's distances and energies, per magnetic atom, are from rougher runs with fewer k-points, on the structure relaxed from parallel spins. With the full k-points, and relaxed only where that promised a gain, the best other state lies 0.2 meV per magnetic atom lower. That is so slight that parallel spins are shown by convention. The list leaves out the state without moments, which lies at +17.4. The atoms that count as magnetic here are 1/3 of the Ni and all of the Ru."]}}